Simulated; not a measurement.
{"formula": "TiRh", "space_group": "Pm-3m", "property": "surface energy and work function", "of": {"face": "(1 0 0)", "terminations": ["Ti, with Rh at 1.54 Å beneath it as cut", "Rh, with Ti at 1.55 Å beneath it as cut"]}, "method": {"name": "r²SCAN on a slab", "program": "dft", "known_error": "In our r²SCAN tests, work functions were 0.2 eV too low on average and up to 0.7 (37 faces of 16 crystals), and five elements' mean surface energies within 21% of measurement; compounds' are untested."}, "notes": ["The surface stress is rough: in our test on one face of a metal, it went from 0.8 to 1.9 N/m with the mesh and the thickness.", "The cut breaks 41.9 Ti–Rh (2.68 Å), 10.5 Rh–Rh (3.09 Å) and 10.5 Ti–Ti (3.09 Å) bonds per nm², for the two new faces together.", "The slab's two sides differ, so its energy and stress are their means, and any pair of numbers is in the order of the terminations.", "The slab is bare and stoichiometric. A learned potential (PET-OMat) chose its cut and starting positions, from which r²SCAN relaxed it, with its middle held. A reconstruction may have been missed, and no other thickness was tried.", "The remaining notes are on the crystal's structure and ground state.", "A real form can lie above another if it is made at high pressure or temperature. DFT can also misrank two forms, as r²SCAN puts rutile above anatase, and hcp Co above bcc."], "values": {"mean_surface_energy_J_per_m2": 2.37, "work_function_eV": [4.1, 4.48], "mean_tensile_surface_stress_averaged_over_directions_N_per_m": 1.0, "outer_atoms_move_out_from_slab_middle_A": [{"Ti": -0.15}, {"Rh": -0.22}]}, "structure": {"cell": {"a": 3.09}, "sites": [["Ti", "1a", 0, 0, 0], ["Rh", "1b", 0.5, 0.5, 0.5]], "relaxed_in": "r²SCAN", "starting_structure": "a calculated one from the Materials Project", "slab": {"atoms": 10, "thickness_A": 15.5, "surface_cell": {"a": 3.09, "b": 3.09, "gamma": 90.0}}}, "ground_state": {"method": "r²SCAN", "program": "dft", "energy_above_hull_meV_per_atom": 46, "magnetic_order": "none"}, "notes_on_the_results": {"notes": ["Another cut of this face gives 2.27 J/m².", "Another cut of this face gives 2.41 J/m².", "The remaining notes are on the crystal's structure and ground state.", "The crystal lies 46 meV per atom above another structure of this formula, one built by analogy with a form of ZrRh, in space group Cmcm."]}, "run_times": {"this_property": ["The learned potential PET-OMat, first guess at the structure, which DFT may not use (2 atoms): 6 s on 4 vCPUs (AMD EPYC).", "The learned potential PET-OMat, screening and relaxations of candidate slabs, 3 runs (at most 112 atoms): from 15 s (1 face) to 49 s (7 faces) on 16 vCPUs (AMD EPYC), summing to 80 s.", "r²SCAN relaxation in a fixed cell, 7 runs (cell with vacuum): from 11 s (10 atoms, 144 k-points, 6 steps) to 32 s (36 atoms, 45 k-points, 5 steps) on 16 vCPUs, summing to 2.5 min.", "r²SCAN single point, 6 runs (cell with vacuum): from 18 s (20 atoms, 169 k-points) to 3.3 min (36 atoms, 104 k-points) on 16 vCPUs, summing to 5.5 min.", "r²SCAN single point, 7 runs: from 9 s (2 atoms, 6,804 k-points) to 45 s (4 atoms, 3,848 k-points) on 4 vCPUs, summing to 2.4 min.", "Together these used 2.7 vCPU-hours.", "These runs were for 7 cuts of its faces together."]}}